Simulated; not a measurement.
{"formula": "Sc4Ir2ZnGa", "space_group": "R-3m", "property": "orbital make-up of the electronic states", "method": {"name": "r²SCAN, with Löwdin's projections of the states", "program": "our DFT code", "known_error": "In our tests on 61 crystals, our DFT code and VASP agreed within 0.05 eV on a centre and 1 point on a share nine times in ten, but another choice of orbitals often changes a share by 10 to 60% of itself, and typically moves a centre by 0.1 eV, or by 0.3 for an early metal's d and 0.7 for a metal's p."}, "notes": ["Our DFT code projects the states on free atoms' orbitals, made orthogonal by Löwdin's method, and our own script averages over energy, so counts and shares are approximate.", "A shell's centre is the mean energy of the middle 80% of its filled states, over all its element's atoms, and its marks are the means around their 10% and 90% points. Its count includes its share of the bonds, so a formally empty shell has one too.", "In our tests against measurement (in arXiv:1505.05245 and arXiv:2007.11150), r²SCAN put the d states of Zn and Cd 1.6 to 3.2 eV too high.", "Energies are from the Fermi level, and states are counted down to −12 eV, or −17 for Sc 3d, Zn 3d, Ga 4s and Ga 4p. A shell may have gaps between its marks, so its centre is a mean and needn't be a level. Weight in a distant band can pull a mark far out, and the centre too.", "Densities of states are of both spins, and are converged to about 5%, except beside narrow peaks and in dips. Those at the Fermi level are averaged over about 0.1 eV, so beside a steep edge they take in its tail.", "The rest of the states lies in shells that aren't named, such as most elements' outer s, or in no orbital, as between the atoms. Most metals' empty p shells aren't projected on, so their neighbours' counts and shares take in part of that weight.", "The d shell of Sc is wide enough to take in part of the neighbours' states, so its weight in the filled states and at the Fermi level can be too high.", "These states are calculated without spin–orbit coupling, which would split Ir 5d."], "structure": {"cell": {"a": 4.617, "c": 22.648}, "sites": [["Sc", "6c", 0, 0, 0.1241], ["Sc", "6c", 0, 0, 0.3742], ["Ir", "6c", 0, 0, 0.2502], ["Zn", "3a", 0, 0, 0], ["Ga", "3b", 0, 0, 0.5]], "relaxed_in": "r²SCAN", "starting_structure": "a calculated one from the Alexandria database"}, "values": {"filled_shells": {"Sc 3d": {"electrons_per_atom": 1.9, "centre_eV": -2.39, "lower_mark_eV": -5.0, "upper_mark_eV": -0.4}, "Ir 5d": {"electrons_per_atom": 8.1, "centre_eV": -2.94, "lower_mark_eV": -3.8, "upper_mark_eV": -1.8}, "Zn 3d": {"electrons_per_atom": 9.9, "centre_eV": -7.57, "lower_mark_eV": -7.6, "upper_mark_eV": -7.5}, "Ga 4s": {"electrons_per_atom": 1.3, "centre_eV": -6.83, "lower_mark_eV": -8.2, "upper_mark_eV": -2.4}, "Ga 4p": {"electrons_per_atom": 2.7, "centre_eV": -2.68, "lower_mark_eV": -5.0, "upper_mark_eV": -0.7}}, "states_at_the_fermi_level_per_eV_per_atom": 0.43, "mean_states_per_eV_per_atom_in_ranges_from_the_fermi_level": {"−1.5 to 0 eV": 0.53, "−0.3 to 0 eV": 0.46, "0 to 0.3 eV": 0.46, "0 to 1.5 eV": 0.82}, "shares_at_the_fermi_level_percent": {"Sc 3d": 54, "Ir 5d": 17, "Ga 4p": 6, "Ga 4s": 1, "the rest": 21}, "states_at_the_fermi_level_per_eV_per_atom_of_its_element": {"Sc 3d": 0.46, "Ir 5d": 0.28, "Zn 3d": 0.012, "Ga 4s": 0.046, "Ga 4p": 0.22}}, "ground_state": {"method": "r²SCAN", "program": "our DFT code", "energy_above_hull_meV_per_atom": 27, "magnetic_order": "none"}, "notes_on_the_results": {"notes": ["Within 1.5 eV of the Fermi level the density of states, per eV and atom and averaged over about 0.1 eV, is highest (2.11) at +1.45 eV. Within 1.5 eV of the Fermi level it is lowest (0.30) at +0.45 eV."]}, "run_times": {"this_property": ["Our DFT code, r²SCAN single point with density of states (8 atoms, 9×9×9 k-mesh, 17×17×17 k-mesh for the density of states): 27 s on 16 vCPUs (AMD EPYC)."]}}